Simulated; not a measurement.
{"formula": "K6Na15Tl18H", "space_group": "Pm-3", "property": "elastic stiffness", "method": {"name": "r²SCAN, from the stresses under strains of about 1% with the atoms relaxed, at 0 K", "program": "dft", "known_error": "In our tests of r²SCAN on semiconductors and insulators without moments, the bulk modulus was typically 6% from the measured one (167 crystals), and the shear modulus 4%, mostly too high (57). The strained cells have tetrahedra with Blöchl's correction."}, "notes": ["The constants are the independent ones, in Voigt's notation.", "The first three moduli are a polycrystal's, as Hill's means of Reuss's and Voigt's bounds, and they give the sound speeds and the Debye temperature. The hydrostatic bulk modulus is a single crystal's, in the limit of zero pressure. The minimum conductivity is Cahill's estimate of what vibrations alone would carry in the same solid fully disordered, at high temperature, and isn't the crystal's.", "An elastically stable crystal can still have unstable vibrations.", "The values leave out spin–orbit coupling.", "The remaining notes are on the crystal's structure and ground state.", "With spin–orbit coupling a gap in r²SCAN is usually too narrow, so it needn't be nearer the real one than the gap without."], "caution": "The crystal's structure or ground state is in some doubt; see the notes after the results.", "values": {"bulk_modulus_GPa": 18.0, "shear_modulus_GPa": 12.9, "young_modulus_GPa": 31.2, "poisson_ratio": 0.21, "elastically_stable": true, "elastic_constants_GPa": {"C11": 34.7, "C12": 9.6, "C44": 13.1}, "density_g_per_cm3": 5.83, "hydrostatic_bulk_modulus_GPa": 18.0, "bulk_modulus_bounds_GPa": [18.0, 18.0], "shear_modulus_bounds_GPa": [12.9, 12.9], "universal_anisotropy_index": 0.01, "bulk_over_shear_modulus": 1.4, "young_moduli_along_x_y_z_GPa": [30.5, 30.5, 30.5], "linear_compressibilities_along_x_y_z_per_TPa": [18.6, 18.6, 18.6], "longitudinal_sound_speed_km_per_s": 2.45, "transverse_sound_speed_km_per_s": 1.49, "mean_sound_speed_km_per_s": 1.64, "debye_temperature_K": 157, "minimum_lattice_thermal_conductivity_W_per_m_K": 0.31}, "structure": {"cell": {"a": 10.663}, "sites": [["K", "6f", 0.1855, 0, 0.5], ["Na", "1a", 0, 0, 0], ["Na", "6g", 0.3273, 0.5, 0], ["Na", "8i", 0.2796, 0.2796, 0.2796], ["Tl", "6h", 0.2748, 0.5, 0.5], ["Tl", "12j", 0, 0.1552, 0.2533], ["H", "1b", 0.5, 0.5, 0.5]], "relaxed_in": "r²SCAN", "starting_structure": "a calculated one from the Materials Project"}, "ground_state": {"method": "r²SCAN", "program": "dft", "energy_above_hull_meV_per_atom": 33, "magnetic_order": "none"}, "notes_on_the_results": {"notes": ["The remaining notes are on the crystal's structure and ground state.", "In r²SCAN, a gap as narrow as this crystal's is often half the real one, or less.", "Spin–orbit coupling takes the ground state's density of states at the Fermi level from 0.00 to 0.06 per eV per atom."]}, "run_times": {"this_property": ["r²SCAN relaxation in a fixed cell for the elastic constants, 3 runs (40 atoms, 7×7×7 k-mesh): from 54 s (2 steps) to 7.5 min (4 steps) on 16 vCPUs (Intel Xeon), summing to 12 min.", "r²SCAN single point for the elastic constants (40 atoms, 7×7×7 k-mesh): 83 s on 16 vCPUs (Intel Xeon).", "Together these used 3.7 vCPU-hours."]}}